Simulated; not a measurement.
{"formula": "AgZnGaTe3", "space_group": "Cm", "property": "point defect", "of": {"defect": "Ga on Zn's site"}, "method": {"name": "HSE06 supercell at one k-point, with the atoms held where r²SCAN+rVV10 left them after a search in PBEsol, and corrected for its size", "program": "VASP 6.6.1, with our DFT code for the band gap and the permittivities, and pydefect 0.10.1 for the correction", "known_error": "This sort of defect wasn't checked systematically, but donors' levels deeper than 0.1 eV were 0.3 eV from measured ones on average, and anion vacancies' 0.5 eV."}, "notes": ["Charges from +1 to −1 were calculated, in a supercell of 48 atoms whose images lie 10.7 Å apart. There, at one mean-value k-point, away from Γ, VASP relaxed twelve defect structures with PBEsol, and then, with r²SCAN+rVV10, the best at each charge that the defect held. A relaxation stops, often at its first step in the second functional, once it is predicted to gain under 4 meV more in the first or 8 meV in the second, and that gain is counted. One that runs out of steps may have up to 50 meV left. The size correction (after Kumagai and Oba) uses a static permittivity of 10.5 to 11.2 by axis, from our DFT code's perturbation theory with r²SCAN. That functional gives this crystal a direct gap of only 0.53 eV, so the permittivity is a rough one, from a coarse k-mesh that avoids the points of high symmetry.", "Only the nearest neighbours are listed, so longer bonds may be left out.", "A shallow level's depth isn't the hybrid's own, since the model takes its mass and permittivity from the study in r²SCAN.", "The remaining notes are on the crystal's structure and ground state.", "r²SCAN+rVV10 puts Cu's and Ag's filled d levels too high, so such a compound's gap is typically 0.6 to 1.1 eV too narrow, and can close.", "With spin–orbit coupling a gap in r²SCAN+rVV10 is usually too narrow, so it needn't be nearer the real one than the gap without."], "structure": {"cell": {"a": 14.475, "b": 4.325, "c": 6.264, "beta": 115.54}, "sites": [["Ag", "2a", 0, 0, 0], ["Zn", "2a", 0.3327, 0, 0.3272], ["Ga", "2a", 0.6645, 0, 0.6748], ["Te", "2a", 0.1719, 0, 0.4286], ["Te", "2a", 0.4971, 0, 0.7254], ["Te", "2a", 0.8269, 0, 0.0819]], "relaxed_in": "r²SCAN+rVV10", "starting_structure": "a calculated one, made by putting other elements into a structure from the Materials Project or the Crystallography Open Database and relaxing it with the learned potential PET-OMat"}, "values": {"host_band_gap_eV": 0.98, "stable_charges": [1, 0], "transition_levels": [{"charges": "+1/0", "above_valence_band_eV": 0.96, "below_conduction_band_eV": 0.01, "kind": "shallow donor"}]}, "ground_state": {"method": "r²SCAN+rVV10", "program": "our DFT code", "energy_above_hull_meV_per_atom": 17, "magnetic_order": "none"}, "notes_on_the_results": {"notes": ["VASP then ran HSE06 on three of the defect's structures and on the perfect cell, with the atoms held. Those are the states that were stable in r²SCAN or might become so, and the hybrid hasn't tested any other charge. The valence-band top is the perfect cell's highest level, moved by r²SCAN's step from its k-point to the true top, and the gap of 1.0 eV is HSE06's by our DFT code. These values leave out spin–orbit coupling, which narrows the ground state's gap by 0.11 eV.", "As the Fermi level rises through the gap, the defect's charge goes from +1 to 0. (+1/0) is shallow: no deeper state of its electron was found, and a hydrogen-like model with a calculated band mass of 0.12 free-electron masses binds it by roughly 0.014 eV. No negative state was found to be stable in the gap (though the crossing (+1/−1) lies only 0.14 eV inside the conduction band).", "Counting from the valence-band top, the study from r²SCAN+rVV10's energies, in the same gap, has (+1/0) shallow, about 0.014 eV from the conduction-band bottom by a hydrogen-like model.", "At a charge of +1, it has 4 Te at 2.61 to 2.66 Å, where Zn had 4 Te at 2.60 to 2.66 Å."]}, "run_times": {"this_property": ["Our DFT code, r²SCAN single point, 2 runs (6 atoms): 7 s (48 k-points) and 25 s (192 k-points) on 4 vCPUs (Intel Xeon).", "Our DFT code, r²SCAN single point with band energies, 3 runs (6 atoms, 135 k-points): from 12 s (bands at 4 k-points) to 43 s (bands at 204 k-points) on 4 vCPUs (Intel Xeon 6975P-C), summing to 71 s.", "Our DFT code, HSE06 single point with band energies (6 atoms, 100 k-points, bands at 3 k-points): 87 s on 16 vCPUs (AMD EPYC).", "Our DFT code, HSE06 single point (6 atoms, 100 k-points): 37 s on 16 vCPUs (AMD EPYC 9R45).", "Our DFT code, r²SCAN DFPT permittivity and Born charges with their ground state (6 atoms, 48 k-points): 2.8 min on 4 vCPUs (AMD EPYC 9R45).", "Our DFT code, r²SCAN DFPT Γ-point phonons with their ground state (6 atoms, 48 k-points): 9.1 min on 4 vCPUs (AMD EPYC 9R45).", "pydefect, finite-size charge corrections, 21 runs: 2 to 3 s each on 4 vCPUs, summing to 46 s.", "Its runs, timed or not, include those on the perfect crystal, and the semilocal search for the defect's structures."]}}